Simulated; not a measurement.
{"formula": "Pd2SnTe", "space_group": "P2_1/c", "property": "plasma frequency and Fermi velocity", "method": {"name": "r²SCAN", "program": "The DFT code and BoltzTraP2 26.3.1", "known_error": "In our tests on 28 metals, its plasma frequencies missed the measured ones by 13% in the median and were mostly too high, most of all in the magnets Fe and FeSn, at 1.7 and 2.6 times the measured."}, "notes": ["BoltzTraP2 interpolated the bands from 3488 irreducible k-points. The sums over the Fermi surface are at 300 K, without spin–orbit coupling. The plasma frequency is Drude's, unscreened. All electrons are taken to have one mean free path λ, which isn't calculated. Correlations that make electrons heavier are left out."], "values": {"plasma_frequency_eV": 3.28, "rms_fermi_velocity_1e5_m_per_s": 5.1, "resistivity_times_mean_free_path_1e-16_ohm_m2": 25.8, "lowest_plasma_frequency_eV": 2.6, "highest_plasma_frequency_eV": 3.88, "resistivity_times_mean_free_path_along_best_axis_1e-16_ohm_m2": 19.1, "resistivity_times_mean_free_path_along_worst_axis_1e-16_ohm_m2": 36.8}, "structure": {"cell": {"a": 8.653, "b": 6.753, "c": 5.857, "beta": 97.34}, "sites": [["Pd", "4e", 0.1323, 0.2132, 0.0128], ["Pd", "4e", 0.3349, 0.7145, 0.5736], ["Sn", "4e", 0.1034, 0.593, 0.8091], ["Te", "4e", 0.364, 0.0704, 0.7701]], "relaxed_in": "r²SCAN", "starting_structure": "a calculated one from the Alexandria database"}, "ground_state": {"method": "r²SCAN", "program": "dft", "energy_above_hull_meV_per_atom": 8, "magnetic_order": "none"}, "notes_on_the_results": {"notes": ["The plasma frequency is 3.88 eV at 4° from [101], 3.21 along b and 2.60 at 18° from [10−1], with a root mean square of 3.28. On their own k-mesh, these sums have 0.33 states per eV and atom at the Fermi level.", "The resistivity times λ is 19.1 × 10⁻¹⁶ Ω m² at 4° from [101], 27.2 along b and 36.8 at 18° from [10−1], with a harmonic mean of 25.8."]}, "run_times": {"this_property": ["r²SCAN single point with band energies, 14 runs (16 atoms, 126 k-points): from 30 s (bands at 73 k-points) to 2.3 min (bands at 698 k-points) on 16 vCPUs, summing to 18 min.", "BoltzTraP2, band interpolation and Boltzmann transport, 4 runs (16 atoms, 8 bands): from 3 s (73 irreducible k-points) to 9 s (1,300 irreducible k-points) on 4 vCPUs (AMD EPYC), summing to 19 s.", "BoltzTraP2, band interpolation and Boltzmann transport (16 atoms, 8 bands, 3,488 irreducible k-points): 25 s on 32 vCPUs (AMD EPYC).", "Together these used 5.0 vCPU-hours."]}}